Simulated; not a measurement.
{"formula": "K4TlNp3O12", "space_group": "Im-3m", "property": "relaxed structure and formation energy", "method": {"name": "r²SCAN", "program": "dft", "known_error": "On compounds of Pa to Cm in our tests, with or without rVV10, it missed over 50 measured formation enthalpies by 0.07 to 0.08 eV per atom and 147 volumes by 2.2% on average."}, "notes": ["A learned potential took the relaxation's first steps, and DFT finished it. No distortion of lower symmetry was looked for, except any that an order of spins or orbitals brings, so the crystal may be unstable against one.", "The hull is built from a list of measured and predicted phases of these elements, in the same method. Most of those were relaxed by a learned potential and then loosely by DFT, which in a few left the potential's cell as it was.", "In our tests the cohesive energies of Th to Cm missed by up to 1 eV per atom.", "A label such as O1 counts that element's sites, in the structure's order.", "The formation energy is relative to bcc K, hcp Tl, α-Np and O₂ molecules.", "Our list of phases has no other structure of this formula, so none was compared.", "A partly filled 5f shell has several states in r²SCAN, and a calculation can end in one that is up to 0.1 eV per atom above the lowest, with another gap and another ranking of the magnetic orders.", "The moments on neptunium are the spins alone, without the orbital moment, which opposes the spin and is usually as large or larger. The real moments on neptunium, and their order, may be quite different, or they may vanish.", "Neptunium has no stable isotope, so this crystal is radioactive.", "r²SCAN can give a metal moments that are too large, or that the real one lacks, and can choose the wrong order."], "caution": "Some of these results are doubtful; see the notes after them.", "structure": {"cell": {"a": 8.602}, "sites": [["K", "8c", 0.25, 0.25, 0.25], ["Tl", "2a", 0, 0, 0], ["Np", "6b", 0, 0.5, 0.5], ["O", "12d", 0.25, 0, 0.5], ["O", "12e", 0.2764, 0, 0]], "relaxed_in": "r²SCAN", "before_relaxation": {"source": "a calculated one from the Alexandria database", "space_group": "Im-3m", "cell": {"a": 8.829}, "sites": [["K", "8c", 0.25, 0.25, 0.25], ["Tl", "2a", 0, 0, 0], ["Np", "6b", 0, 0.5, 0.5], ["O", "12d", 0.25, 0, 0.5], ["O", "12e", 0.2883, 0, 0]]}}, "values": {"formation_energy_eV_per_atom": -2.598, "energy_above_hull_meV_per_atom": 23, "cohesive_energy_eV_per_atom": 5.23, "band_gap_eV": 0.0, "states_at_fermi_level_per_eV_per_atom": 0.03, "unenhanced_sommerfeld_coefficient_mJ_per_K2_per_mol_of_atoms": 0.06, "density_g_per_cm3": 6.6, "volume_Å3_per_atom": 15.91, "magnetic_order": "antiferromagnetic", "kind_of_order_is_decided_in_this_method": true, "net_moment_μB_per_formula_unit": 0.0, "formation_energy_with_spin_orbit_eV_per_atom": -2.627, "band_gap_with_spin_orbit_eV": 0.0, "states_at_fermi_level_with_spin_orbit_per_eV_per_atom": null, "dimensions_of_bonding": 3, "is_polar": false, "nearest_neighbours_Å": {"Np–O": 1.92, "Tl–O": 2.38, "K–O": 3.04}, "neighbours": {"K": "12 O (6 at 3.04 and 6 at 3.05 Å) [KO₁₂ cuboctahedron]", "Tl": "6 O at 2.38 Å [TlO₆ octahedron]", "Np": "6 O (2 at 1.92 and 4 at 2.15 Å) [NpO₆ octahedron, uneven bonds]", "O1": "2 Np at 2.15 Å (180° apart) and 4 K at 3.04 Å", "O2": "1 Np at 1.92 Å, 1 Tl at 2.38 Å and 4 K at 3.05 Å"}, "shortest_distances_of_other_pairs_Å": {"K–Tl": 3.72, "K–Np": 3.72}, "lowest_mixture_of_other_formulas": [{"formula": "K2Np2O7", "space_group": "Imma", "share_of_atoms": 0.481, "formation_energy_eV_per_atom": -2.895, "structure_is_from": "Alexandria"}, {"formula": "K2NpO4", "space_group": "I4/mmm", "share_of_atoms": 0.394, "formation_energy_eV_per_atom": -2.722, "structure_is_from": "the Materials Project"}, {"formula": "Tl2O3", "space_group": "Ia-3", "share_of_atoms": 0.062, "formation_energy_eV_per_atom": -0.783, "structure_is_from": "the Materials Project"}, {"formula": "Tl4NpO5", "space_group": "I4/m", "share_of_atoms": 0.062, "formation_energy_eV_per_atom": -1.723, "structure_is_from": "Alexandria"}], "energy_above_that_mixture_meV_per_atom": 23}, "notes_on_the_results": {"notes": ["The values with spin–orbit coupling rest on a further run, with no atom moved and the spins started along c. All the others leave it out. With Pa to Cm we haven't tested the coupling's effect on the formation energy against measurement, and it can differ much between functionals and between programs. The states vary steeply with energy near the Fermi level, so their average can be far from the density at that level itself.", "The states at the Fermi level are averaged over about 0.1 eV. Its bands overlap so little that this average may be what gives it most of them, so they and the Sommerfeld coefficient are only rough.", "Through its 6 O, Tl shares corners with 6 Np. Through its 6 O, Np shares corners with 2 Tl and 4 Np (Np–O–Np 180°). That count leaves out K.", "Any gap is under 0.05 eV, as the valence and conduction bands touch or nearly do. r²SCAN puts the filled 5f levels of neptunium too high and the empty ones too low, which can close a gap. Such salts are usually insulators, so the real crystal may well have a gap.", "With spin–orbit coupling any gap is at most 0.05 eV."]}, "run_times": {"relaxation_and_ground_state": ["The learned potential PET-OMat, first guess at the structure, which DFT may not use (20 atoms): 4 s on 4 vCPUs (AMD EPYC).", "r²SCAN single point, 4 runs (20 atoms): from 12 s (4×4×4 k-mesh, light settings) to 39 s (4×4×4 k-mesh, spin-polarised, light settings) on 4 vCPUs (Intel Xeon), summing to 98 s.", "r²SCAN single point, 9 runs (spin-polarised): from 11 s (40 atoms, 32 k-points, light settings) to 55 s (40 atoms, 128 k-points) on 16 vCPUs, summing to 4.1 min.", "r²SCAN relaxation, 2 runs (20 atoms, spin-polarised): 21 s (5×5×5 k-mesh, 3 steps) and 47 s (4×4×4 k-mesh, 6 steps) on 16 vCPUs (Intel Xeon).", "r²SCAN single point with band energies, 3 runs (40 atoms, 128 k-points, spin-polarised): from 46 s (bands at 11 k-points) to 2.0 min (bands at 68 k-points) on 16 vCPUs (Intel Xeon), summing to 3.9 min.", "r²SCAN single point with density of states (40 atoms, 32 k-points, 256-point k-mesh for the density of states, spin-polarised): 26 s on 16 vCPUs (Intel Xeon).", "r²SCAN+SOC single point with density of states (40 atoms, 32 k-points, 256-point k-mesh for the density of states): 21 min on 16 vCPUs (Intel Xeon).", "r²SCAN+SOC single point with band energies (40 atoms, 32 k-points, bands at 10 k-points): 9.8 min on 16 vCPUs (Intel Xeon).", "Together these used 11 vCPU-hours."]}}